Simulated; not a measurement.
{"series": "Core levels after adsorption of EtCOOH on amorphous SiO₂", "what_changes": "how the surface is ended", "about": "These values are gathered from the members' own records, and the series may have further members that aren't given here. A pair of members is compared in the methods that have both. The methods disagree on it if two put it in opposite orders, each by more than any stated margin, and it's otherwise too close to tell if one is within that margin. Signs are counted likewise. A percentage is null where the mean size is within the margin. Agreement between methods doesn't show that they're right.", "quantities": [{"quantity": "O 1s binding energy from the clean face's vacuum level, in eV", "methods_and_checks": ["Plane-wave PAW DFT in VASP 6.6.1, as the difference of total energies with and without a core hole, corrected on a surface for the hole's periodic images. Each functional takes the same structure, which r²SCAN+rVV10 in our DFT code relaxed, mostly from a learned potential's proposal. Each element's binding energies are tied to one measured line, so the functionals' agreement on their size shows little, and it's their changes between members that test them. The runs have a frozen core, and on our test molecules r²SCAN's 2p shifts of Al, Si, P and S were on average 6 to 7% larger than all-electron PySCF's, by up to 0.6 eV, and some metals' were off by as large a share or more. A small shift whose initial- and final-state parts nearly cancel can be off by a larger one. A member with unlike atoms of an element gives the sort that its note names. Unless the quantity names an element, that atom can be of another element from one member to the next, as the one that binds comes first. Outside metals each face has its own zero, its vacuum level, so a change of binding energy between faces includes that of their potentials, and spectra wouldn't show it as it stands. Members can differ in their site and coverage, and their own records have the known errors."], "members": [{"member": "amorphous SiO₂ with 4.1 OH per nm²", "note": "1s of O in EtCOOH (which has no bond to the surface), bonded to H and C; its sort is unchecked against measurements", "r²SCAN": 539.2, "HSE06": 539.2, "PBEsol": 539.13}, {"member": "dried amorphous SiO₂, with strained, exposed Si and 1.4 free OH per nm²", "note": "1s of O in EtCOOH, bonded to C, and to Si of the surface; its sort is unchecked against measurements", "r²SCAN": 539.73, "HSE06": 539.74, "PBEsol": 539.71}]}, {"quantity": "shift from free EtCOOH's O bonded to H and C, in eV", "methods_and_checks": ["Plane-wave PAW DFT in VASP 6.6.1, as the difference of total energies with and without a core hole, corrected on a surface for the hole's periodic images. Each functional takes the same structure, which r²SCAN+rVV10 in our DFT code relaxed, mostly from a learned potential's proposal. Each element's binding energies are tied to one measured line, so the functionals' agreement on their size shows little, and it's their changes between members that test them. The runs have a frozen core, and on our test molecules r²SCAN's 2p shifts of Al, Si, P and S were on average 6 to 7% larger than all-electron PySCF's, by up to 0.6 eV, and some metals' were off by as large a share or more. A small shift whose initial- and final-state parts nearly cancel can be off by a larger one. A member with unlike atoms of an element gives the sort that its note names. Unless the quantity names an element, that atom can be of another element from one member to the next, as the one that binds comes first. Outside metals each face has its own zero, its vacuum level, so a change of binding energy between faces includes that of their potentials, and spectra wouldn't show it as it stands. Members can differ in their site and coverage, and their own records have the known errors."], "members": [{"member": "amorphous SiO₂ with 4.1 OH per nm²", "note": "1s of O in EtCOOH (which has no bond to the surface), bonded to H and C; counted from free EtCOOH's O bonded to H and C; its sort is unchecked against measurements", "r²SCAN": -0.81, "HSE06": -0.82, "PBEsol": -0.88}, {"member": "dried amorphous SiO₂, with strained, exposed Si and 1.4 free OH per nm²", "note": "1s of O in EtCOOH, bonded to H and C; counted from free EtCOOH's O bonded to H and C; its sort is unchecked against measurements", "r²SCAN": -0.15, "HSE06": -0.13, "PBEsol": -0.21}], "agreement": {"margin": 0.1, "all methods": {"on_each_member's_sign": {"agree": 2, "disagree": 0}, "on_each_pair's_order": {"agree": 1, "disagree": 0}}, "HSE06 against r²SCAN": {"on_each_member's_sign": {"agree": 2, "disagree": 0}, "on_each_pair's_order": {"agree": 1, "disagree": 0}, "mean_difference": 0.005, "mean_absolute_difference_as_percent_of_the_mean_size": 3.1, "mean_absolute_difference_in_changes_between_members_as_percent_of_their_mean_size": 4.5}, "PBEsol against r²SCAN": {"on_each_member's_sign": {"agree": 2, "disagree": 0}, "on_each_pair's_order": {"agree": 1, "disagree": 0}, "mean_difference": -0.065, "mean_absolute_difference_as_percent_of_the_mean_size": 13.5, "mean_absolute_difference_in_changes_between_members_as_percent_of_their_mean_size": 1.5}}}, {"quantity": "C 1s binding energy from the clean face's vacuum level, in eV", "methods_and_checks": ["Plane-wave PAW DFT in VASP 6.6.1, as the difference of total energies with and without a core hole, corrected on a surface for the hole's periodic images. Each functional takes the same structure, which r²SCAN+rVV10 in our DFT code relaxed, mostly from a learned potential's proposal. Each element's binding energies are tied to one measured line, so the functionals' agreement on their size shows little, and it's their changes between members that test them. The runs have a frozen core, and on our test molecules r²SCAN's 2p shifts of Al, Si, P and S were on average 6 to 7% larger than all-electron PySCF's, by up to 0.6 eV, and some metals' were off by as large a share or more. A small shift whose initial- and final-state parts nearly cancel can be off by a larger one. A member with unlike atoms of an element gives the sort that its note names. Unless the quantity names an element, that atom can be of another element from one member to the next, as the one that binds comes first. Outside metals each face has its own zero, its vacuum level, so a change of binding energy between faces includes that of their potentials, and spectra wouldn't show it as it stands. Members can differ in their site and coverage, and their own records have the known errors."], "members": [{"member": "amorphous SiO₂ with 4.1 OH per nm²", "note": "1s of C in EtCOOH (which has no bond to the surface), bonded to 2 O and C; its sort is unchecked against measurements", "r²SCAN": 294.57, "HSE06": 294.81, "PBEsol": 294.39}, {"member": "dried amorphous SiO₂, with strained, exposed Si and 1.4 free OH per nm²", "note": "1s of C in EtCOOH, bonded to 2 O and C; its own record has a doubt; its sort is unchecked against measurements. Its energy was slow to settle, probably as electrons drifted into a level that the hole pulls down, so every functional's value may include some or all of that transfer.", "HSE06": 296.23, "PBEsol": 295.63}]}, {"quantity": "shift from free EtCOOH's C bonded to 2 O and C, in eV", "methods_and_checks": ["Plane-wave PAW DFT in VASP 6.6.1, as the difference of total energies with and without a core hole, corrected on a surface for the hole's periodic images. Each functional takes the same structure, which r²SCAN+rVV10 in our DFT code relaxed, mostly from a learned potential's proposal. Each element's binding energies are tied to one measured line, so the functionals' agreement on their size shows little, and it's their changes between members that test them. The runs have a frozen core, and on our test molecules r²SCAN's 2p shifts of Al, Si, P and S were on average 6 to 7% larger than all-electron PySCF's, by up to 0.6 eV, and some metals' were off by as large a share or more. A small shift whose initial- and final-state parts nearly cancel can be off by a larger one. A member with unlike atoms of an element gives the sort that its note names. Unless the quantity names an element, that atom can be of another element from one member to the next, as the one that binds comes first. Outside metals each face has its own zero, its vacuum level, so a change of binding energy between faces includes that of their potentials, and spectra wouldn't show it as it stands. Members can differ in their site and coverage, and their own records have the known errors."], "members": [{"member": "amorphous SiO₂ with 4.1 OH per nm²", "note": "1s of C in EtCOOH (which has no bond to the surface), bonded to 2 O and C; counted from free EtCOOH's C bonded to 2 O and C; its sort is unchecked against measurements", "r²SCAN": -0.39, "HSE06": -0.38, "PBEsol": -0.48}, {"member": "dried amorphous SiO₂, with strained, exposed Si and 1.4 free OH per nm²", "note": "1s of C in EtCOOH, bonded to 2 O and C; counted from free EtCOOH's C bonded to 2 O and C; its own record has a doubt; its sort is unchecked against measurements. Its energy was slow to settle, probably as electrons drifted into a level that the hole pulls down, so every functional's value may include some or all of that transfer.", "HSE06": 1.03, "PBEsol": 0.76}]}, {"quantity": "shift from free EtCOOH's O bonded to C, in eV", "methods_and_checks": ["Plane-wave PAW DFT in VASP 6.6.1, as the difference of total energies with and without a core hole, corrected on a surface for the hole's periodic images. Each functional takes the same structure, which r²SCAN+rVV10 in our DFT code relaxed, mostly from a learned potential's proposal. Each element's binding energies are tied to one measured line, so the functionals' agreement on their size shows little, and it's their changes between members that test them. The runs have a frozen core, and on our test molecules r²SCAN's 2p shifts of Al, Si, P and S were on average 6 to 7% larger than all-electron PySCF's, by up to 0.6 eV, and some metals' were off by as large a share or more. A small shift whose initial- and final-state parts nearly cancel can be off by a larger one. A member with unlike atoms of an element gives the sort that its note names. Unless the quantity names an element, that atom can be of another element from one member to the next, as the one that binds comes first. Outside metals each face has its own zero, its vacuum level, so a change of binding energy between faces includes that of their potentials, and spectra wouldn't show it as it stands. Members can differ in their site and coverage, and their own records have the known errors."], "members": [{"member": "amorphous SiO₂ with 4.1 OH per nm²", "note": "1s of O in EtCOOH (which has no bond to the surface), bonded to C; counted from free EtCOOH's O bonded to C; its sort is unchecked against measurements", "r²SCAN": -0.35, "HSE06": -0.38, "PBEsol": -0.42}, {"member": "dried amorphous SiO₂, with strained, exposed Si and 1.4 free OH per nm²", "note": "1s of O in EtCOOH, bonded to C, and to Si of the surface; counted from free EtCOOH's O bonded to C; its sort is unchecked against measurements", "r²SCAN": 1.67, "HSE06": 1.68, "PBEsol": 1.58}], "agreement": {"margin": 0.1, "all methods": {"on_each_member's_sign": {"agree": 2, "disagree": 0}, "on_each_pair's_order": {"agree": 1, "disagree": 0}}, "HSE06 against r²SCAN": {"on_each_member's_sign": {"agree": 2, "disagree": 0}, "on_each_pair's_order": {"agree": 1, "disagree": 0}, "mean_difference": -0.01, "mean_absolute_difference_as_percent_of_the_mean_size": 2.0, "mean_absolute_difference_in_changes_between_members_as_percent_of_their_mean_size": 2.0}, "PBEsol against r²SCAN": {"on_each_member's_sign": {"agree": 2, "disagree": 0}, "on_each_pair's_order": {"agree": 1, "disagree": 0}, "mean_difference": -0.08, "mean_absolute_difference_as_percent_of_the_mean_size": 7.9, "mean_absolute_difference_in_changes_between_members_as_percent_of_their_mean_size": 1.0}}}, {"quantity": "shift from free EtCOOH's C bonded to 2 H and 2 C, in eV", "methods_and_checks": ["Plane-wave PAW DFT in VASP 6.6.1, as the difference of total energies with and without a core hole, corrected on a surface for the hole's periodic images. Each functional takes the same structure, which r²SCAN+rVV10 in our DFT code relaxed, mostly from a learned potential's proposal. Each element's binding energies are tied to one measured line, so the functionals' agreement on their size shows little, and it's their changes between members that test them. The runs have a frozen core, and on our test molecules r²SCAN's 2p shifts of Al, Si, P and S were on average 6 to 7% larger than all-electron PySCF's, by up to 0.6 eV, and some metals' were off by as large a share or more. A small shift whose initial- and final-state parts nearly cancel can be off by a larger one. A member with unlike atoms of an element gives the sort that its note names. Unless the quantity names an element, that atom can be of another element from one member to the next, as the one that binds comes first. Outside metals each face has its own zero, its vacuum level, so a change of binding energy between faces includes that of their potentials, and spectra wouldn't show it as it stands. Members can differ in their site and coverage, and their own records have the known errors."], "members": [{"member": "amorphous SiO₂ with 4.1 OH per nm²", "note": "1s of C in EtCOOH (which has no bond to the surface), bonded to 2 H and 2 C; counted from free EtCOOH's C bonded to 2 H and 2 C; its sort is unchecked against measurements", "r²SCAN": -0.86, "HSE06": -0.86, "PBEsol": -0.92}, {"member": "dried amorphous SiO₂, with strained, exposed Si and 1.4 free OH per nm²", "note": "1s of C in EtCOOH, bonded to 2 H and 2 C; counted from free EtCOOH's C bonded to 2 H and 2 C; its sort is unchecked against measurements", "r²SCAN": 0.62, "HSE06": 0.65, "PBEsol": 0.55}], "agreement": {"margin": 0.1, "all methods": {"on_each_member's_sign": {"agree": 2, "disagree": 0}, "on_each_pair's_order": {"agree": 1, "disagree": 0}}, "HSE06 against r²SCAN": {"on_each_member's_sign": {"agree": 2, "disagree": 0}, "on_each_pair's_order": {"agree": 1, "disagree": 0}, "mean_difference": 0.015, "mean_absolute_difference_as_percent_of_the_mean_size": 2.0, "mean_absolute_difference_in_changes_between_members_as_percent_of_their_mean_size": 2.0}, "PBEsol against r²SCAN": {"on_each_member's_sign": {"agree": 2, "disagree": 0}, "on_each_pair's_order": {"agree": 1, "disagree": 0}, "mean_difference": -0.065, "mean_absolute_difference_as_percent_of_the_mean_size": 8.8, "mean_absolute_difference_in_changes_between_members_as_percent_of_their_mean_size": 0.7}}}, {"quantity": "shift from free EtCOOH's C bonded to 3 H and C, in eV", "methods_and_checks": ["Plane-wave PAW DFT in VASP 6.6.1, as the difference of total energies with and without a core hole, corrected on a surface for the hole's periodic images. Each functional takes the same structure, which r²SCAN+rVV10 in our DFT code relaxed, mostly from a learned potential's proposal. Each element's binding energies are tied to one measured line, so the functionals' agreement on their size shows little, and it's their changes between members that test them. The runs have a frozen core, and on our test molecules r²SCAN's 2p shifts of Al, Si, P and S were on average 6 to 7% larger than all-electron PySCF's, by up to 0.6 eV, and some metals' were off by as large a share or more. A small shift whose initial- and final-state parts nearly cancel can be off by a larger one. A member with unlike atoms of an element gives the sort that its note names. Unless the quantity names an element, that atom can be of another element from one member to the next, as the one that binds comes first. Outside metals each face has its own zero, its vacuum level, so a change of binding energy between faces includes that of their potentials, and spectra wouldn't show it as it stands. Members can differ in their site and coverage, and their own records have the known errors."], "members": [{"member": "amorphous SiO₂ with 4.1 OH per nm²", "note": "1s of C in EtCOOH (which has no bond to the surface), bonded to 3 H and C; counted from free EtCOOH's C bonded to 3 H and C; its sort is unchecked against measurements", "r²SCAN": -0.96, "HSE06": -0.97, "PBEsol": -1.03}, {"member": "dried amorphous SiO₂, with strained, exposed Si and 1.4 free OH per nm²", "note": "1s of C in EtCOOH, bonded to 3 H and C; counted from free EtCOOH's C bonded to 3 H and C; its sort is unchecked against measurements", "r²SCAN": 0.45, "HSE06": 0.47, "PBEsol": 0.37}], "agreement": {"margin": 0.1, "all methods": {"on_each_member's_sign": {"agree": 2, "disagree": 0}, "on_each_pair's_order": {"agree": 1, "disagree": 0}}, "HSE06 against r²SCAN": {"on_each_member's_sign": {"agree": 2, "disagree": 0}, "on_each_pair's_order": {"agree": 1, "disagree": 0}, "mean_difference": 0.005, "mean_absolute_difference_as_percent_of_the_mean_size": 2.1, "mean_absolute_difference_in_changes_between_members_as_percent_of_their_mean_size": 2.1}, "PBEsol against r²SCAN": {"on_each_member's_sign": {"agree": 2, "disagree": 0}, "on_each_pair's_order": {"agree": 1, "disagree": 0}, "mean_difference": -0.075, "mean_absolute_difference_as_percent_of_the_mean_size": 10.6, "mean_absolute_difference_in_changes_between_members_as_percent_of_their_mean_size": 0.7}}}]}